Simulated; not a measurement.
{"formula": "MgNb2Rh3Sb3", "space_group": "Cc", "property": "spin–orbit splittings at the band edges", "method": {"name": "r²SCAN with spin–orbit coupling", "program": "dft", "known_error": "In our tests on 11 semiconductors with no atom heavier than tellurium, r²SCAN's split-off energies were typically 5% under the measured ones (in Carrier and Wei, arXiv:cond-mat/0403409), while its gaps are usually too narrow, and its spin splittings have had only one test against measurement (Sakano et al., arXiv:1205.3005)."}, "notes": ["The bands, and so the gap, were made self-consistent with spin–orbit coupling, with no atom moved.", "Coordinates of k are in the reciprocal axes of the conventional cell."], "caution": "The crystal's structure or ground state is in some doubt; see the notes after the results.", "structure": {"cell": {"a": 7.575, "b": 13.104, "c": 7.579, "beta": 109.57}, "sites": [["Mg", "4a", 0, 0.0849, 0], ["Nb", "4a", 0.002, 0.2508, 0.505], ["Nb", "4a", 0.0046, 0.4169, 0.0049], ["Rh", "4a", 0.3648, 0.4073, 0.1148], ["Rh", "4a", 0.3724, 0.2412, 0.6364], ["Rh", "4a", 0.3943, 0.0836, 0.1358], ["Sb", "4a", 0.2438, 0.0785, 0.7562], ["Sb", "4a", 0.2504, 0.2471, 0.2575], ["Sb", "4a", 0.2625, 0.4191, 0.7478]], "relaxed_in": "r²SCAN", "starting_structure": "a calculated one from the Open Quantum Materials Database"}, "values": {"r²SCAN_gap_without_the_coupling_eV": 0.89, "r²SCAN_gap_with_the_coupling_eV": 0.87, "valence_top_at": "near k = (0.52, 0.02, −0.04)", "conduction_bottom_at": "zone-boundary point k = (0, 1, 0)", "valence_spin_splitting_meV": 12, "conduction_spin_splitting_meV": 0, "conduction_spin_splitting_coefficient_α_eV_Å": 0.07}, "ground_state": {"method": "r²SCAN", "program": "dft", "energy_above_hull_meV_per_atom": 0, "magnetic_order": "none"}, "notes_on_the_results": {"notes": ["Without the coupling, neither edge is a threefold level that lies clear of the other bands, so no split-off energy is given.", "Spins at the valence edge: the band's two branches lie 12 meV apart. The edge is a valley away from the k-points at which time reversal makes them meet, so it has no linear coefficient. Of such points the band comes nearest to the edge at the zone-boundary point k = (0.5, 0.5, 0), 22 meV lower, near which its branches part by 2αk, with α of 0.09 eV Å roughly along [1 −1 −3], 0.07 roughly along [3 −1 3], and next to nothing at right angles to both.", "Spins at the conduction edge: the band's two branches lie within 1 meV of each other. Near the zone-boundary point k = (0, 1, 0) they part by 2αk, with a linear coefficient α of 0.07 eV Å roughly along [2 0 1], 0.05 along [0 1 0], and next to nothing at right angles to both. The spins mix Rashba's pattern with Dresselhaus's. Their component along any one axis makes up at most 60% of their squared length, with each direction of k weighted by its splitting squared. Rashba's pattern makes up 70% of the spins' squared length, with the same weights.", "The remaining notes are on the crystal's structure and ground state.", "Without spin–orbit coupling, a narrow gap in r²SCAN of a compound of Sb, Te, Hg or Tl can be too wide as well as too narrow."]}, "run_times": {"this_property": ["r²SCAN+SOC single point with band energies (18 atoms, 36 k-points, with a search for the band edges over many further k-points): 2.1 min on 16 vCPUs (AMD EPYC)."]}}